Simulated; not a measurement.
{"formula": "TlAgTe2", "space_group": "I-4m2", "property": "the band gap in LAK, TASK, mTASK or HLE17, semilocal stand-ins for a hybrid", "method": {"name": "a meta-GGA made for gaps, starting from the crystal as relaxed in r²SCAN+rVV10", "program": "VASP 6.6.1", "settings": {"functional": "mTASK"}, "run_in": "mTASK", "in_general": "Each meta-GGA is self-consistent on the ground state's structure and magnetic order, without spin–orbit coupling. In our tests against measured gaps, mean errors for s–p semiconductors and wide-gap insulators were: TASK +0.1 and −0.5 eV, mTASK +0.4 and +0.5, LAK −0.2 and −2.4, HLE17 −0.3 and −1.7, and r²SCAN −0.6 and −2.5. All were low for oxides with empty d shells, and TASK averaged −0.7 in oxides and fluorides. VASP gives the levels, and our own scripts find the band edges. Any check in GPAW calls Libxc through a wrapper of our own for LAK and HLE17, and makes some of its PAW files afresh."}, "caution": "Some of these results are doubtful; see the notes after them.", "values": {"band_gap_in_mTASK_in_eV": 0, "excess_of_the_least_direct_gap_over_the_band_gap_in_mTASK_in_eV": null}, "structure": {"cell": {"a": 3.516, "c": 18.803}, "sites": [["Tl", "2a", 0, 0, 0], ["Ag", "2c", 0, 0.5, 0.25], ["Te", "4e", 0, 0, 0.3653]], "relaxed_in": "r²SCAN+rVV10", "starting_structure": "a calculated one from the Materials Project"}, "notes_on_the_results": {"notes": ["Band gap in mTASK, by VASP, on the structure that r²SCAN+rVV10 gave: none, so it is a metal. It was run without spin, as the ground state has no moments, so a gap that needs moments, as a Mott insulator's does, would be missed.", "Band gap in r²SCAN+rVV10 itself, by our DFT code in the ground state: none, so it is a metal."], "on_the_method": {"caveats": ["This structure dates from 1964 and is doubtful: its published cell changes greatly when it is relaxed."]}}, "run_times": {"this_calculation": ["VASP, mTASK ground state and band-edge search (4 atoms, 243 k-points): 1.7 min on 16 vCPUs (AMD EPYC)."]}}